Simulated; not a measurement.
{"formula": "SmAuBi2", "space_group": "P4/nmm", "property": "optical response and colour of a metal", "method": {"name": "r²SCAN+rVV10", "program": "our DFT code", "known_error": "In our tests on 21 metals, its reflectance near 633 nm missed the measured one by 4 percentage points in the median, but by 19 to 28 in copper, TiN and AuAl₂, and in an earlier test by 38 in VN."}, "notes": ["The spectrum is that of independent particles, without local fields or spin–orbit coupling. The free electrons' damping isn't calculated, but taken as 0.1 eV. The transitions between bands are smeared by 0.1 eV, and their lifetimes, which would smooth peaks and dips, are left out.", "A reflectance is a flat surface's at normal incidence, and the colour is that of its mirror reflection in daylight. They and ε are means over polarisations. The film is free-standing and has that mean ε, and the sunlight is AM1.5G. The sphere is far smaller than the wavelength, and a value for a range is a mean over photon energy.", "The lowest plasmon is taken as the first energy at which ε₁ rises through zero with an ε₂ under 2, or under 5 if that zero is sharp. The strongest peak of energy loss can lie far higher. Over 8 eV ε₁ often grazes zero, so the plasmon can be many eV wide, and another zero could have counted. Its energy hasn't been tested against measurement.", "The remaining notes are on the crystal's structure and ground state.", "Sm is calculated as trivalent, with its 4f electrons held in the core, so their moment and levels are left out. Its PAW file is pslibrary's, regenerated with an added f projector that was set by agreement with VASP.", "The ground state's values with spin–orbit coupling are our DFT code's without it, plus the changes that VASP finds in r²SCAN, since our DFT code can't add it with our PAW files that hold 4f electrons in the core."], "structure": {"origin_choice": 2, "cell": {"a": 4.596, "c": 9.901}, "sites": [["Sm", "2c", 0.25, 0.25, 0.2354], ["Au", "2a", 0.75, 0.25, 0], ["Bi", "2b", 0.75, 0.25, 0.5], ["Bi", "2c", 0.25, 0.25, 0.8102]], "relaxed_in": "r²SCAN+rVV10", "starting_structure": "a calculated one from the Materials Project"}, "values": {"unscreened_plasma_energy_of_free_electrons_eV": 4.83, "least_unscreened_plasma_energy_over_polarisations_eV": 3.44, "polarisation_of_plasmon_and_onset": "across c", "lowest_plasmon_eV": 13.01, "interband_onset_eV": null, "reflectance_percent": {"450 nm": 63, "550 nm": 65, "633 nm": 64, "650 nm": 64}, "permittivity_at_633_nm": {"ε1": -6.3, "ε2": 29}, "interband_ε2": {"0.5 eV": 72, "0.75 eV": 37, "1 eV": 26, "1.25 eV": 29, "1.5 eV": 32, "2 eV": 28, "3 eV": 13, "5 eV": 6.3}, "plasmonic_quality_−ε1/ε2_at_633_nm": 0.22, "colour_CIELAB": {"L*": 84, "a*": -1, "b*": 2, "C*": 2}, "sunlight_absorbed_by_an_opaque_piece_percent": 35, "daylight_through_a_10_nm_film_percent": 17, "width_of_hyperbolic_range_eV": 0.0, "absorption_of_a_small_sphere_in_water_um2_per_um3": {"400 to 700 nm": 13, "700 to 1350 nm": 3.8}, "mean_interband_ε2_from_800_to_2500_nm": 35}, "ground_state": {"method": "r²SCAN+rVV10", "program": "our DFT code", "energy_above_hull_meV_per_atom": 54, "magnetic_order_without_4f_moments": "none"}, "notes_on_the_results": {"notes": ["The free electrons' plasma energy is 4.83 eV (5.4 across c and 3.4 along c). The plasmon is given for light polarised across c, where the crystal conducts best. With the transitions between bands, the lowest plasmon lies at 13.01 eV, where that polarisation's ε₁ rises through zero and ε₂, with the free electrons' part, is 0.82.", "Up to 8 eV, the mean ε₂ of the transitions between bands has a local peak of 33 at 1.5 eV. For light polarised across c, the ε₂ of the transitions between bands is already over 1 at 0.3 eV, the lowest energy that is looked at, so no onset is given. A clear window, in which it stays under 1 just above the plasmon, is looked for only where the plasmon lies under 5 eV.", "At 633 nm, by axis, ε is −12 + 28i across c and 4.3 + 30i along c. Depending on the polarisation, it reflects 67% across c and 58% along c, a contrast of 9 points.", "The absorption of a small sphere of it in water has no strong, clear peak between 0.5 and 5 eV, but rises to 84 μm² per μm³ by 5 eV. The sphere's plasmon needs ε₁ near −3.5 and a small ε₂.", "From 0.69 eV to 2.29 eV, ε₁ is negative for one polarisation and positive for another. But to count as hyperbolic it has to be larger in size than ε₂ in both, and no such range is 0.05 eV wide. Within that stretch it comes nearest at 0.90 eV, where ε is −34 + 38i across c and 14 + 16i along c.", "r²SCAN+rVV10 puts the filled d bands of Au too high, so any transitions from them begin too low, in a true metal by some tenths of an eV. The 4f electrons of Sm are held in the core, so every transition from or to them is missing."]}, "run_times": {"this_property": ["Our DFT code, r²SCAN+rVV10 single point with independent-particle optics (8 atoms, 294 k-points, 68 empty bands): 15 min on 4 vCPUs (AMD EPYC)."]}}